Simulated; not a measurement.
{"formula": "NaNbS2", "space_group": "P6_3/mmc", "property": "Bader charges", "method": {"name": "r²SCAN, with Bader's analysis of the density", "program": "our DFT code", "known_error": "In our tests on over 100 crystals, our DFT code's and VASP's mean charges of an element differed by 0.01 e in the median, and by about 0.3 e at most, in perchlorates, where our DFT code's match a calculation with all the electrons."}, "notes": ["A Bader charge is not an oxidation state: in a salt it's usually smaller, and in an alloy it also counts how the atoms share the space.", "Our own script averages the atoms' charges, and gives any maximum of the density on a bond between two like atoms of a non-metal or metalloid to those atoms."], "values": {"mean_charges_e": {"Na": 0.85, "Nb": 1.53, "S": -1.19}, "mean_basin_volumes_Å3": {"Na": 8.7, "Nb": 13.8, "S": 24.5}}, "structure": {"cell": {"a": 3.416, "c": 14.148}, "sites": [["Na", "2a", 0, 0, 0], ["Nb", "2b", 0, 0, 0.25], ["S", "4f", "1/3", "2/3", 0.1402]], "relaxed_in": "r²SCAN", "starting_structure": "a measured one from the Crystallography Open Database"}, "ground_state": {"method": "r²SCAN", "program": "our DFT code", "energy_above_hull_meV_per_atom": 0, "magnetic_order": "none"}, "notes_on_the_results": {"notes": ["The remaining notes are on the crystal's structure and ground state.", "At its size, the gap in r²SCAN is typically 20 to 40% too narrow, by our tests, and can be under half the real one."]}, "run_times": {"this_property": ["Our DFT code, r²SCAN single point with Bader charges (8 atoms, 363 k-points): 11 s on 4 vCPUs (AMD EPYC)."]}}